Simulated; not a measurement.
{"material": "Pt on 6H-SiC(0001)", "family": "contacts to silicon carbide", "design": {"semiconductor": "6H-SiC", "face": "(0001)", "contact": "Pt"}, "name": "Pt on 6H-SiC(0001)", "semiconductor": "6H-SiC", "semiconductor_face": "(0001)", "contact": "Pt", "contact_structure": "fcc", "contact_space_group": "Fm-3m", "spin": "none, so any magnetic order is left out", "terminating_element": null, "segregated_element": null, "method": "Periodic cells of alternating semiconductor and contact, each with two interfaces and its own orientation of the contact, which takes the strain. The learned potential PET-MAD chose each cell's endings and arrangement. Our DFT code then relaxed all but the semiconductor's middle in r²SCAN (PAW, 480 eV). A barrier joins r²SCAN's Fermi level to the bulk's HSE06 band edges through the electrostatic potential in that middle, with spin–orbit coupling in the valence edge. It is the named face's, and the interface energy is the mean of that face's and the opposite one's. The interface energy is against the bulk semiconductor and the strained contact, whose strain energy is the learned potential's, at the chemical potentials given, which are in the middle of any range that is left free, and against the pure element for any added atoms. That with no reservoir has each cell at the potentials that favour it least, of those that the two crystals allow. A relaxation has settled once its forces are under 0.12 eV/Å and the next step promises under 0.03 eV, or once they are under 0.35 eV/Å and two steps have gained under 0.03 eV.", "check_against_measurements": {"summary": "This method failed its comparison with measurements on such contacts. Against 8 published barriers of cleanly laid or reacted contacts on bare 6H-SiC, it was 0.39 eV off (root mean square), and 0.18 eV too high on average. Seven more, on oxygen-covered 3C-SiC, were 0.71 eV too low. Over all 15, the difference between two contacts was 0.51 eV off, which is worse than the 0.41 eV of predicting none, and had the right sign in only 12 of 23 pairs that differ by 0.2 eV or more. Most compounds, and interface energies, are unchecked. The calculated gaps are 0.11 to 0.14 eV under the measured ones in Hara's thesis (Kyoto University). So these values are this method's, and aren't known to be a real contact's.", "properties": {}}, "notes": ["on this polar face the barrier is rough, as the potential's slope in the semiconductor's middle is followed in a straight line to the face", "every interface is clean and at 0 K; the search lets the outer 3 to 4 Å of each crystal mix, which for a reactive metal can take up most or all of the contact, as that may be only 11 Å thick", "the search is short and can miss the lowest arrangement, and the barriers have no image lowering or band bending", "the k-mesh is shifted to leave out the zone's centre, so states at a band's very edge aren't sampled; a negative barrier means that the Fermi level lies in the band, and its size is rough", "VASP supplied the band edges' small steps from the k-mesh to the true extrema, and the spin–orbit shift", "the search could add or remove outer atoms, so the element that meets the contact needn't be the one that usually ends this face"], "caution": "Some of these results are doubtful; see the notes after them.", "electron_barrier_eV": 1.67, "hole_barrier_eV": 1.24, "hse06_band_gap_eV": 2.91, "interface_energy_J_per_m2": -0.73, "interface_energy_with_no_reservoir_J_per_m2": -0.22, "values_are": "means over the cells", "cells_without_a_result": 0, "barrier_standard_error_eV": 0.14, "barrier_standard_error_is": "from the 0.27 eV by which such a contact's cells usually scatter", "chemical_potentials_against_the_elements_eV": {"Si": -0.36, "C": -0.36, "Pt": 0.0}, "cells": [{"contact_face": "(111)", "contact_strains_percent": [-4.4, -4.4], "area_angstrom2": 24.6, "formula": "C27Pt23Si32", "electron_barrier_eV": 1.73, "hole_barrier_eV": 1.18, "interface_energy_J_per_m2": -1.26, "rough_electron_barrier_at_the_opposite_face_eV": 0.94, "k_mesh": [6, 6, 1], "largest_force_eV_per_angstrom": 0.112, "relaxation_settled": true, "thickest_mixed_layer_angstrom": 3.2, "contact_atoms": 23, "contact_atoms_over_3.6_angstrom_from_the_semiconductors": 8, "structure_from_the_learned_potential": {"lattice_angstrom": [[0.0, 5.329, 0.0], [-4.615, -2.664, 0.0], [1.676, -0.919, 40.659]], "species": ["Pt", "Pt", "Si", "Pt", "Pt", "Pt", "Pt", "Pt", "Pt", "Si", "Si", "Si", "C", "C", "C", "Si", "Si", "Si", "C", "C", "C", "Si", "Si", "Si", "C", "C", "C", "Si", "Si", "Si", "C", "C", "C", "Si", "Si", "Si", "C", "C", "C", "Si", "Si", "Si", "C", "C", "C", "Si", "Si", "Si", "C", "C", "C", "Si", "Si", "Si", "C", "C", "C", "Si", "Si", "Si", "C", "C", "C", "Si", "Si", "Si", "Pt", "Pt", "Pt", "Si", "Pt", "Pt", "Pt", "Pt", "Pt", "Pt", "Pt", "Pt", "Pt", "Pt", "Pt", "Pt"], "cartesian_positions_angstrom": [[-1.521, 3.717, -18.155], [-4.135, -0.78, -18.173], [-0.239, -0.016, -16.961], [-2.05, 1.149, -16.133], [-2.99, -1.64, -15.901], [-0.097, 3.198, -15.862], [-0.01, 4.991, -13.739], [-2.802, 0.159, -13.716], [-1.824, 2.804, -13.659], [-4.612, 0.556, -12.249], [-3.378, -1.613, -12.243], [-1.252, 1.028, -12.238], [-4.615, 0.877, -10.394], [-1.527, 0.889, -10.384], [-3.09, -1.77, -10.384], [-3.077, 1.776, -9.782], [-1.539, 4.438, -9.778], [-0.001, 1.775, -9.715], [-3.078, 1.775, -7.89], [-1.539, -0.891, -7.887], [-0.001, 1.776, -7.849], [-3.073, 0.001, -7.234], [-4.616, 2.658, -7.234], [-1.544, 2.664, -7.233], [-3.076, 0.001, -5.348], [-0.002, -0.004, -5.348], [-1.542, 2.665, -5.347], [-0.001, 1.775, -4.719], [-1.54, 4.44, -4.715], [-3.078, 1.776, -4.715], [0.0, 1.776, -2.831], [-1.538, 4.441, -2.831], [-3.077, 1.776, -2.831], [-1.538, 0.888, -2.204], [-3.077, -1.776, -2.204], [0.0, 3.553, -2.204], [-1.538, 0.888, -0.317], [-3.077, -1.776, -0.317], [0.0, 3.553, -0.317], [-3.077, 0.0, 0.314], [0.0, 0.0, 0.314], [-1.538, 2.664, 0.314], [-3.077, 0.0, 2.206], [0.0, 0.0, 2.206], [-1.538, 2.664, 2.206], [-1.538, 0.888, 2.831], [-3.077, -1.776, 2.831], [0.0, 3.553, 2.831], [-1.536, 0.891, 4.718], [-3.076, -1.777, 4.718], [-0.001, 3.555, 4.717], [0.004, 1.78, 5.35], [-1.542, 4.445, 5.35], [-3.076, 1.773, 5.35], [-4.609, -0.883, 7.234], [-3.077, 1.77, 7.233], [-1.546, -0.882, 7.233], [-1.54, 2.666, 7.855], [-4.616, 2.666, 7.856], [-3.077, 0.003, 7.906], [-1.538, 2.668, 9.722], [-4.615, 2.668, 9.725], [-3.078, 0.003, 9.844], [-1.5, 4.421, 10.413], [-0.039, 1.758, 10.414], [-3.075, 1.825, 10.417], [-1.111, 4.194, 12.709], [-3.074, 2.271, 12.714], [-0.429, 1.534, 12.71], [-3.074, -0.002, 13.366], [-1.54, 2.642, 15.255], [-1.528, -0.012, 15.332], [-3.86, 1.317, 15.308], [-3.846, -1.371, 15.31], [0.005, 2.598, 17.736], [-2.299, 1.264, 17.799], [0.004, -0.064, 17.81], [-2.298, -1.395, 17.742], [-0.731, 1.188, 20.337], [-3.034, -0.144, 20.247], [-0.74, 3.857, 20.216], [-3.045, 2.504, 20.18]]}, "structure_relaxed_in_r2scan": {"lattice_angstrom": [[0.0, 5.329, 0.0], [-4.615, -2.664, 0.0], [1.719, -0.912, 40.608]], "species": ["Pt", "Pt", "Si", "Pt", "Pt", "Pt", "Pt", "Pt", "Pt", "Si", "Si", "Si", "C", "C", "C", "Si", "Si", "Si", "C", "C", "C", "Si", "Si", "Si", "C", "C", "C", "Si", "Si", "Si", "C", "C", "C", "Si", "Si", "Si", "C", "C", "C", "Si", "Si", "Si", "C", "C", "C", "Si", "Si", "Si", "C", "C", "C", "Si", "Si", "Si", "C", "C", "C", "Si", "Si", "Si", "C", "C", "C", "Si", "Si", "Si", "Pt", "Pt", "Pt", "Si", "Pt", "Pt", "Pt", "Pt", "Pt", "Pt", "Pt", "Pt", "Pt", "Pt", "Pt", "Pt"], "cartesian_positions_angstrom": [[-1.54, 3.68, -18.124], [-4.235, -0.895, -18.161], [-0.297, -0.064, -16.831], [-2.123, 1.179, -16.196], [-3.022, -1.598, -15.896], [-0.149, 3.129, -15.847], [-0.003, 4.965, -13.712], [-2.782, 0.182, -13.749], [-1.852, 2.838, -13.658], [-4.609, 0.529, -12.234], [-3.391, -1.585, -12.227], [-1.23, 1.056, -12.242], [-4.603, 0.882, -10.384], [-1.516, 0.896, -10.383], [-3.079, -1.764, -10.377], [-3.065, 1.781, -9.781], [-1.528, 4.445, -9.779], [0.009, 1.78, -9.71], [-3.069, 1.779, -7.885], [-1.531, -0.885, -7.884], [0.006, 1.78, -7.845], [-3.065, 0.006, -7.236], [-4.608, 2.662, -7.236], [-1.537, 2.67, -7.235], [-3.071, 0.003, -5.346], [0.003, -0.001, -5.346], [-1.538, 2.668, -5.345], [0.002, 1.778, -4.718], [-1.536, 4.442, -4.715], [-3.074, 1.778, -4.715], [0.0, 1.776, -2.831], [-1.538, 4.441, -2.831], [-3.077, 1.776, -2.831], [-1.538, 0.888, -2.204], [-3.077, -1.776, -2.204], [0.0, 3.553, -2.204], [-1.538, 0.888, -0.317], [-3.077, -1.776, -0.317], [0.0, 3.553, -0.317], [-3.077, 0.0, 0.314], [0.0, 0.0, 0.314], [-1.538, 2.664, 0.314], [-3.077, 0.0, 2.206], [0.0, 0.0, 2.206], [-1.538, 2.664, 2.206], [-1.538, 0.888, 2.831], [-3.077, -1.776, 2.831], [0.0, 3.553, 2.831], [-1.537, 0.892, 4.715], [-3.077, -1.776, 4.715], [-0.002, 3.556, 4.715], [0.004, 1.781, 5.347], [-1.543, 4.446, 5.347], [-3.077, 1.774, 5.347], [-4.608, -0.879, 7.231], [-3.077, 1.774, 7.232], [-1.545, -0.879, 7.232], [-1.538, 2.67, 7.85], [-4.616, 2.671, 7.852], [-3.077, 0.006, 7.901], [-1.538, 2.673, 9.72], [-4.616, 2.674, 9.726], [-3.077, 0.01, 9.844], [-1.505, 4.428, 10.408], [-0.036, 1.767, 10.412], [-3.076, 1.828, 10.41], [-1.111, 4.206, 12.702], [-3.063, 2.286, 12.704], [-0.418, 1.542, 12.712], [-3.074, 0.022, 13.329], [-1.474, 2.679, 15.279], [-1.465, 0.024, 15.304], [-3.793, 1.347, 15.317], [-3.775, -1.336, 15.312], [0.01, 2.591, 17.745], [-2.286, 1.256, 17.755], [0.003, -0.073, 17.787], [-2.295, -1.407, 17.754], [-0.806, 1.094, 20.348], [-3.109, -0.24, 20.207], [-0.817, 3.762, 20.216], [-3.124, 2.405, 20.129]]}}, {"contact_face": "(111)", "contact_strains_percent": [-2.6, -2.6], "area_angstrom2": 57.4, "formula": "C63Pt50Si73", "electron_barrier_eV": 1.78, "hole_barrier_eV": 1.13, "interface_energy_J_per_m2": -0.71, "rough_electron_barrier_at_the_opposite_face_eV": 0.43, "k_mesh": [4, 4, 1], "largest_force_eV_per_angstrom": 0.105, "relaxation_settled": true, "thickest_mixed_layer_angstrom": 1.3, "contact_atoms": 50, "contact_atoms_over_3.6_angstrom_from_the_semiconductors": 23, "structure_from_the_learned_potential": {"lattice_angstrom": [[-1.538, 7.993, 0.0], [-6.153, -5.329, 0.0], [-3.003, 1.709, 38.786]], "species": ["Pt", "Pt", "Pt", "Pt", "Pt", "Pt", "Pt", "Pt", "Pt", "Si", "Pt", "Pt", "Pt", "Pt", "Pt", "Pt", "Pt", "Si", "Si", "Si", "Si", "Si", "Si", "Si", "C", "C", "C", "C", "C", "C", "C", "Si", "Si", "Si", "Si", "Si", "Si", "Si", "C", "C", "C", "C", "C", "C", "C", "Si", "Si", "Si", "Si", "Si", "Si", "Si", "C", "C", "C", "C", "C", "C", "C", "Si", "Si", "Si", "Si", "Si", "Si", "Si", "C", "C", "C", "C", "C", "C", "C", "Si", "Si", "Si", "Si", "Si", "Si", "Si", "C", "C", "C", "C", "C", "C", "C", "Si", "Si", "Si", "Si", "Si", "Si", "Si", "C", "C", "C", "C", "C", "C", "C", "Si", "Si", "Si", "Si", "Si", "Si", "Si", "C", "C", "C", "C", "C", "C", "C", "Si", "Si", "Si", "Si", "Si", "Si", "Si", "C", "C", "C", "C", "C", "C", "C", "Si", "Si", "Si", "Si", "Si", "Si", "Si", "C", "C", "C", "C", "C", "C", "C", "Si", "Si", "Si", "Si", "Si", "Si", "Si", "Pt", "Pt", "Pt", "Pt", "Pt", "Pt", "Pt", "Si", "Si", "Pt", "Pt", "Pt", "Pt", "Pt", "Pt", "Pt", "Pt", "Pt", "Pt", "Pt", "Pt", "Pt", "Pt", "Pt", "Pt", "Pt", "Pt", "Pt", "Pt", "Pt", "Pt", "Pt", "Pt", "Pt", "Pt", "Pt"], "cartesian_positions_angstrom": [[-6.225, 2.369, -16.516], [-3.524, 1.439, -16.503], [-4.071, 4.236, -16.492], [-1.509, 3.278, -16.171], [-5.639, -0.294, -16.178], [-5.13, -2.927, -16.161], [-3.07, -1.161, -16.172], [-2.044, 5.931, -16.183], [-1.009, 0.612, -16.173], [-4.618, 2.668, -14.893], [-6.42, 1.507, -13.864], [-2.723, 1.677, -13.85], [-4.715, 4.8, -13.849], [-1.54, -0.886, -13.763], [-1.74, 4.337, -13.628], [-4.595, -0.666, -13.633], [-5.971, -3.682, -13.629], [-6.149, -1.778, -12.347], [-4.587, 1.211, -12.285], [-3.378, 3.417, -12.282], [-5.888, 3.356, -12.283], [-1.675, 6.112, -12.188], [-1.383, 0.82, -12.182], [-3.094, -1.607, -12.182], [-6.153, -1.778, -10.451], [-4.614, 0.899, -10.409], [-6.144, 3.543, -10.408], [-3.091, 3.546, -10.408], [-1.551, 6.208, -10.356], [-3.077, -1.763, -10.352], [-1.526, 0.88, -10.352], [-1.546, 4.414, -9.772], [-4.634, -0.872, -9.77], [-6.129, -3.547, -9.77], [-6.147, 1.778, -9.744], [-3.085, 1.779, -9.744], [-4.617, 4.432, -9.743], [-1.538, -0.89, -9.702], [-1.54, 4.431, -7.89], [-4.623, -0.883, -7.889], [-6.146, -3.55, -7.889], [-3.077, 1.774, -7.873], [-6.156, 1.775, -7.873], [-4.616, 4.441, -7.872], [-1.539, -0.889, -7.849], [-1.535, 2.66, -7.235], [-4.615, -2.66, -7.234], [-6.16, -0.002, -7.234], [-4.616, 2.663, -7.227], [-3.085, 0.0, -7.225], [-6.15, -5.324, -7.225], [-3.075, 5.321, -7.225], [-4.616, -2.662, -5.351], [-6.157, -0.001, -5.351], [-3.081, -0.001, -5.346], [-4.616, 2.664, -5.346], [0.0, 0.003, -5.346], [-1.538, 2.662, -5.351], [-3.076, 5.326, -5.346], [-6.153, -3.551, -4.714], [-1.538, 4.438, -4.714], [-4.618, -0.888, -4.714], [-6.154, 1.776, -4.714], [-1.539, -0.888, -4.715], [-3.077, 1.776, -4.714], [-4.616, 4.441, -4.714], [-6.153, -3.553, -2.831], [-1.538, 4.441, -2.831], [-4.615, -0.888, -2.831], [-6.153, 1.776, -2.831], [-1.538, -0.888, -2.831], [-3.077, 1.776, -2.831], [-4.615, 4.441, -2.831], [-1.538, 0.888, -2.204], [-3.077, 3.553, -2.204], [-6.153, -1.776, -2.204], [-1.538, 6.217, -2.204], [-3.077, -1.776, -2.204], [-4.615, 0.888, -2.204], [-6.153, 3.553, -2.204], [-1.538, 0.888, -0.317], [-3.077, 3.553, -0.317], [-6.153, -1.776, -0.317], [-1.538, 6.217, -0.317], [-3.077, -1.776, -0.317], [-4.615, 0.888, -0.317], [-6.153, 3.553, -0.317], [-4.615, -2.664, 0.314], [-6.153, 0.0, 0.314], [-3.077, 0.0, 0.314], [-4.615, 2.664, 0.314], [0.0, 0.0, 0.314], [-1.538, 2.664, 0.314], [-3.077, 5.329, 0.314], [-4.615, -2.664, 2.206], [-6.153, 0.0, 2.206], [-3.077, 0.0, 2.206], [-4.615, 2.664, 2.206], [0.0, 0.0, 2.206], [-1.538, 2.664, 2.206], [-3.077, 5.329, 2.206], [-1.538, 0.888, 2.831], [-3.077, 3.553, 2.831], [-6.153, -1.776, 2.831], [-1.538, 6.217, 2.831], [-3.077, -1.776, 2.831], [-4.615, 0.888, 2.831], [-6.153, 3.553, 2.831], [-1.535, 0.891, 4.718], [-3.078, 3.554, 4.714], [-6.152, -1.78, 4.718], [-1.537, 6.218, 4.714], [-3.074, -1.774, 4.718], [-4.618, 0.887, 4.72], [-6.155, 3.554, 4.719], [-6.152, -3.553, 5.363], [-1.537, 4.44, 5.342], [-4.614, -0.892, 5.351], [-6.158, 1.779, 5.353], [-1.534, -0.884, 5.348], [-3.076, 1.778, 5.343], [-4.617, 4.442, 5.347], [-1.536, 4.443, 7.218], [-3.074, 1.778, 7.22], [-4.616, 4.44, 7.228], [-1.533, -0.882, 7.231], [-4.615, -0.897, 7.234], [-6.164, 1.782, 7.239], [-6.154, -3.551, 7.262], [-3.072, 5.33, 7.846], [-3.078, 0.002, 7.854], [-4.613, 2.658, 7.856], [-6.153, 0.002, 7.862], [-1.548, 2.678, 7.876], [-4.606, -2.67, 7.897], [-0.006, 0.002, 7.91], [-3.07, 5.331, 9.712], [-3.085, -0.001, 9.725], [-4.603, 2.644, 9.728], [-6.144, 0.012, 9.738], [-1.562, 2.705, 9.767], [-4.586, -2.684, 9.815], [-0.021, 0.01, 9.842], [-4.546, 4.392, 10.397], [-1.592, -0.917, 10.4], [-4.613, -0.875, 10.411], [-1.533, 4.5, 10.429], [-6.185, -3.502, 10.43], [-6.13, 1.781, 10.432], [-3.077, 1.759, 10.431], [-3.956, 3.955, 12.641], [-2.069, -1.252, 12.671], [-0.446, 2.387, 12.671], [-1.413, 5.073, 12.706], [-3.008, 1.35, 12.723], [-4.828, -0.756, 12.729], [-5.818, 1.901, 12.74], [-0.271, 0.102, 13.297], [-4.332, -3.0, 13.404], [-3.963, 2.34, 15.188], [-6.018, 0.536, 15.217], [-3.448, -0.306, 15.211], [-1.926, 4.088, 15.257], [-1.426, 1.45, 15.19], [-6.501, 3.232, 15.209], [-2.404, 6.753, 15.282], [-4.438, 5.024, 15.334], [-5.527, -2.074, 15.302], [-7.067, 1.744, 17.66], [-2.955, 5.306, 17.793], [-6.559, -0.898, 17.688], [-4.997, 3.526, 17.679], [-2.449, 2.655, 17.637], [-6.034, -3.585, 17.604], [-4.499, 0.866, 17.6], [-1.937, -0.028, 17.639], [-3.973, -1.798, 17.694], [-1.433, 5.585, 20.202], [-3.493, 3.811, 20.2], [-0.943, 2.928, 19.984], [-5.529, 2.02, 20.001], [-2.997, 1.153, 19.979], [-0.408, 0.247, 19.972], [-5.016, -0.607, 20.026], [-2.459, -1.509, 20.176], [-4.504, -3.282, 20.0]]}, "structure_relaxed_in_r2scan": {"lattice_angstrom": [[-1.538, 7.993, 0.0], [-6.153, -5.329, 0.0], [-3.037, 1.707, 38.785]], "species": ["Pt", "Pt", "Pt", "Pt", "Pt", "Pt", "Pt", "Pt", "Pt", "Si", "Pt", "Pt", "Pt", "Pt", "Pt", "Pt", "Pt", "Si", "Si", "Si", "Si", "Si", "Si", "Si", "C", "C", "C", "C", "C", "C", "C", "Si", "Si", "Si", "Si", "Si", "Si", "Si", "C", "C", "C", "C", "C", "C", "C", "Si", "Si", "Si", "Si", "Si", "Si", "Si", "C", "C", "C", "C", "C", "C", "C", "Si", "Si", "Si", "Si", "Si", "Si", "Si", "C", "C", "C", "C", "C", "C", "C", "Si", "Si", "Si", "Si", "Si", "Si", "Si", "C", "C", "C", "C", "C", "C", "C", "Si", "Si", "Si", "Si", "Si", "Si", "Si", "C", "C", "C", "C", "C", "C", "C", "Si", "Si", "Si", "Si", "Si", "Si", "Si", "C", "C", "C", "C", "C", "C", "C", "Si", "Si", "Si", "Si", "Si", "Si", "Si", "C", "C", "C", "C", "C", "C", "C", "Si", "Si", "Si", "Si", "Si", "Si", "Si", "C", "C", "C", "C", "C", "C", "C", "Si", "Si", "Si", "Si", "Si", "Si", "Si", "Pt", "Pt", "Pt", "Pt", "Pt", "Pt", "Pt", "Si", "Si", "Pt", "Pt", "Pt", "Pt", "Pt", "Pt", "Pt", "Pt", "Pt", "Pt", "Pt", "Pt", "Pt", "Pt", "Pt", "Pt", "Pt", "Pt", "Pt", "Pt", "Pt", "Pt", "Pt", "Pt", "Pt", "Pt", "Pt"], "cartesian_positions_angstrom": [[-6.225, 2.368, -16.536], [-3.511, 1.438, -16.535], [-4.072, 4.252, -16.528], [-1.5, 3.286, -16.161], [-5.645, -0.285, -16.132], [-5.134, -2.923, -16.139], [-3.082, -1.147, -16.115], [-2.048, 5.936, -16.124], [-1.0, 0.607, -16.18], [-4.6, 2.671, -14.938], [-6.401, 1.566, -13.853], [-2.762, 1.642, -13.856], [-4.691, 4.771, -13.848], [-1.532, -0.898, -13.729], [-1.705, 4.3, -13.615], [-4.643, -0.69, -13.609], [-5.984, -3.622, -13.615], [-6.155, -1.769, -12.295], [-4.591, 1.226, -12.295], [-3.388, 3.401, -12.299], [-5.883, 3.364, -12.299], [-1.648, 6.088, -12.203], [-1.384, 0.833, -12.197], [-3.115, -1.613, -12.194], [-6.156, -1.777, -10.408], [-4.615, 0.903, -10.404], [-6.144, 3.542, -10.407], [-3.095, 3.546, -10.406], [-1.552, 6.205, -10.36], [-3.08, -1.76, -10.355], [-1.525, 0.881, -10.356], [-1.553, 4.416, -9.77], [-4.631, -0.867, -9.768], [-6.129, -3.551, -9.77], [-6.146, 1.779, -9.755], [-3.086, 1.782, -9.755], [-4.618, 4.43, -9.755], [-1.539, -0.89, -9.719], [-1.542, 4.432, -7.88], [-4.621, -0.883, -7.879], [-6.146, -3.552, -7.88], [-3.075, 1.774, -7.872], [-6.156, 1.774, -7.873], [-4.616, 4.442, -7.873], [-1.538, -0.89, -7.853], [-1.534, 2.66, -7.238], [-4.615, -2.661, -7.238], [-6.159, -0.003, -7.238], [-4.616, 2.663, -7.235], [-3.082, 0.0, -7.232], [-6.15, -5.326, -7.232], [-3.076, 5.322, -7.232], [-4.614, -2.664, -5.348], [-6.155, -0.001, -5.348], [-3.078, -0.001, -5.345], [-4.615, 2.664, -5.347], [0.001, 0.001, -5.345], [-1.537, 2.662, -5.348], [-3.076, 5.326, -5.345], [-6.152, -3.552, -4.714], [-1.538, 4.439, -4.714], [-4.616, -0.888, -4.714], [-6.154, 1.775, -4.714], [-1.538, -0.889, -4.714], [-3.077, 1.776, -4.714], [-4.615, 4.44, -4.714], [-6.153, -3.553, -2.831], [-1.538, 4.441, -2.831], [-4.615, -0.888, -2.831], [-6.153, 1.776, -2.831], [-1.538, -0.888, -2.831], [-3.077, 1.776, -2.831], [-4.615, 4.441, -2.831], [-1.538, 0.888, -2.204], [-3.077, 3.553, -2.204], [-6.153, -1.776, -2.204], [-1.538, 6.217, -2.204], [-3.077, -1.776, -2.204], [-4.615, 0.888, -2.204], [-6.153, 3.553, -2.204], [-1.538, 0.888, -0.317], [-3.077, 3.553, -0.317], [-6.153, -1.776, -0.317], [-1.538, 6.217, -0.317], [-3.077, -1.776, -0.317], [-4.615, 0.888, -0.317], [-6.153, 3.553, -0.317], [-4.615, -2.664, 0.314], [-6.153, 0.0, 0.314], [-3.077, 0.0, 0.314], [-4.615, 2.664, 0.314], [0.0, 0.0, 0.314], [-1.538, 2.664, 0.314], [-3.077, 5.329, 0.314], [-4.615, -2.664, 2.206], [-6.153, 0.0, 2.206], [-3.077, 0.0, 2.206], [-4.615, 2.664, 2.206], [0.0, 0.0, 2.206], [-1.538, 2.664, 2.206], [-3.077, 5.329, 2.206], [-1.538, 0.888, 2.831], [-3.077, 3.553, 2.831], [-6.153, -1.776, 2.831], [-1.538, 6.217, 2.831], [-3.077, -1.776, 2.831], [-4.615, 0.888, 2.831], [-6.153, 3.553, 2.831], [-1.535, 0.891, 4.712], [-3.077, 3.554, 4.708], [-6.152, -1.779, 4.712], [-1.538, 6.218, 4.709], [-3.074, -1.774, 4.712], [-4.617, 0.888, 4.716], [-6.156, 3.555, 4.713], [-6.153, -3.552, 5.361], [-1.536, 4.44, 5.34], [-4.615, -0.892, 5.349], [-6.158, 1.78, 5.35], [-1.534, -0.884, 5.347], [-3.074, 1.778, 5.342], [-4.617, 4.442, 5.344], [-1.534, 4.445, 7.214], [-3.072, 1.777, 7.216], [-4.614, 4.44, 7.22], [-1.533, -0.881, 7.228], [-4.615, -0.896, 7.23], [-6.162, 1.785, 7.232], [-6.153, -3.549, 7.26], [-3.073, 5.33, 7.842], [-3.079, 0.002, 7.852], [-4.61, 2.66, 7.85], [-6.152, 0.005, 7.857], [-1.548, 2.68, 7.874], [-4.602, -2.671, 7.893], [-0.006, 0.003, 7.908], [-3.07, 5.332, 9.709], [-3.088, -0.0, 9.727], [-4.605, 2.647, 9.722], [-6.146, 0.014, 9.734], [-1.563, 2.704, 9.772], [-4.587, -2.683, 9.811], [-0.022, 0.008, 9.841], [-4.551, 4.398, 10.394], [-1.592, -0.916, 10.4], [-4.618, -0.88, 10.4], [-1.536, 4.501, 10.42], [-6.181, -3.508, 10.42], [-6.132, 1.784, 10.422], [-3.083, 1.76, 10.419], [-3.973, 3.961, 12.636], [-2.038, -1.24, 12.671], [-0.418, 2.369, 12.66], [-1.387, 5.058, 12.698], [-3.015, 1.365, 12.73], [-4.823, -0.768, 12.721], [-5.791, 1.88, 12.73], [-0.249, 0.104, 13.282], [-4.326, -2.983, 13.398], [-3.961, 2.32, 15.203], [-6.024, 0.512, 15.187], [-3.43, -0.326, 15.194], [-1.92, 4.074, 15.257], [-1.41, 1.43, 15.207], [-6.498, 3.208, 15.21], [-2.404, 6.737, 15.289], [-4.438, 4.999, 15.352], [-5.506, -2.091, 15.319], [-7.059, 1.729, 17.639], [-2.953, 5.294, 17.819], [-6.569, -0.912, 17.673], [-4.999, 3.52, 17.68], [-2.463, 2.635, 17.639], [-6.042, -3.589, 17.612], [-4.511, 0.853, 17.577], [-1.946, -0.04, 17.634], [-3.979, -1.793, 17.69], [-1.435, 5.615, 20.24], [-3.501, 3.831, 20.208], [-0.956, 2.959, 19.973], [-5.533, 2.038, 19.978], [-3.013, 1.168, 19.963], [-0.431, 0.247, 19.948], [-5.031, -0.572, 20.008], [-2.484, -1.488, 20.2], [-4.512, -3.265, 19.991]]}}, {"contact_face": "(110)", "contact_strains_percent": [-2.4, -4.4], "area_angstrom2": 41.0, "formula": "C45Pt35Si53", "electron_barrier_eV": 1.57, "hole_barrier_eV": 1.34, "interface_energy_J_per_m2": -0.5, "rough_electron_barrier_at_the_opposite_face_eV": 0.96, "k_mesh": [6, 4, 1], "largest_force_eV_per_angstrom": 0.112, "relaxation_settled": true, "thickest_mixed_layer_angstrom": 2.1, "contact_atoms": 35, "contact_atoms_over_3.6_angstrom_from_the_semiconductors": 13, "structure_from_the_learned_potential": {"lattice_angstrom": [[0.0, 5.329, 0.0], [-7.692, -2.664, 0.0], [-1.471, -1.726, 39.42]], "species": ["Pt", "Pt", "Pt", "Pt", "Pt", "Pt", "Pt", "Si", "Pt", "Pt", "Pt", "Pt", "Pt", "Si", "Si", "Si", "Si", "Si", "C", "C", "C", "C", "C", "Si", "Si", "Si", "Si", "Si", "C", "C", "C", "C", "C", "Si", "Si", "Si", "Si", "Si", "C", "C", "C", "C", "C", "Si", "Si", "Si", "Si", "Si", "C", "C", "C", "C", "C", "Si", "Si", "Si", "Si", "Si", "C", "C", "C", "C", "C", "Si", "Si", "Si", "Si", "Si", "C", "C", "C", "C", "C", "Si", "Si", "Si", "Si", "Si", "C", "C", "C", "C", "C", "Si", "Si", "Si", "Si", "Si", "C", "C", "C", "C", "C", "Si", "Si", "Si", "Si", "Si", "C", "C", "C", "C", "C", "Si", "Si", "Si", "Si", "Si", "Pt", "Pt", "Pt", "Pt", "Pt", "Si", "Pt", "Si", "Pt", "Pt", "Pt", "Pt", "Pt", "Pt", "Pt", "Pt", "Pt", "Pt", "Pt", "Pt", "Pt", "Pt", "Pt", "Pt", "Pt"], "cartesian_positions_angstrom": [[-5.171, 0.476, -17.568], [-1.309, 3.028, -17.358], [-1.301, 0.379, -17.379], [-5.075, 3.12, -17.348], [-7.048, 1.648, -15.99], [-3.296, 1.613, -15.836], [-7.12, -1.013, -15.83], [-4.591, -0.604, -15.603], [-2.328, 4.408, -15.258], [-1.577, 2.375, -13.683], [-5.954, 0.236, -13.659], [-4.477, 2.842, -13.626], [-0.076, 0.048, -13.624], [-6.15, -1.66, -12.292], [-0.098, 3.515, -12.288], [-2.893, 3.763, -12.249], [-4.296, 0.928, -12.241], [-1.853, 0.614, -12.188], [-6.156, -1.758, -10.426], [-0.014, 3.544, -10.41], [-4.598, 0.904, -10.382], [-3.065, 3.54, -10.374], [-1.556, 0.866, -10.346], [-6.154, 1.779, -9.799], [-0.015, 1.768, -9.773], [-4.606, -0.883, -9.77], [-3.072, 1.777, -9.72], [-1.54, 4.429, -9.719], [-6.157, 1.781, -7.903], [-7.693, -0.89, -7.886], [-4.617, -0.888, -7.885], [-3.077, 1.778, -7.85], [-1.535, 4.434, -7.85], [-6.156, 0.003, -7.249], [-4.62, 2.666, -7.237], [-7.689, -2.664, -7.235], [-3.079, -0.003, -7.227], [-1.536, 2.66, -7.22], [-6.154, 0.003, -5.356], [-3.079, -0.002, -5.343], [-4.62, 2.665, -5.349], [0.001, 0.001, -5.347], [-1.537, 2.661, -5.339], [0.003, 1.777, -4.716], [-4.618, -0.888, -4.717], [-6.154, 1.776, -4.717], [-1.538, 4.44, -4.716], [-3.08, 1.776, -4.716], [0.0, 1.776, -2.831], [-4.615, -0.888, -2.831], [-6.153, 1.776, -2.831], [-1.538, 4.441, -2.831], [-3.077, 1.776, -2.831], [-1.538, 0.888, -2.204], [-6.153, -1.776, -2.204], [0.0, 3.553, -2.204], [-3.077, 3.553, -2.204], [-4.615, 0.888, -2.204], [-1.538, 0.888, -0.317], [-6.153, -1.776, -0.317], [0.0, 3.553, -0.317], [-3.077, 3.553, -0.317], [-4.615, 0.888, -0.317], [-6.153, 0.0, 0.314], [-3.077, 0.0, 0.314], [-4.615, 2.664, 0.314], [0.0, 0.0, 0.314], [-1.538, 2.664, 0.314], [-6.153, 0.0, 2.206], [-3.077, 0.0, 2.206], [-4.615, 2.664, 2.206], [0.0, 0.0, 2.206], [-1.538, 2.664, 2.206], [-1.538, 0.888, 2.831], [-6.153, -1.776, 2.831], [0.0, 3.553, 2.831], [-3.077, 3.553, 2.831], [-4.615, 0.888, 2.831], [-1.538, 0.89, 4.718], [-6.153, -1.775, 4.718], [0.001, 3.553, 4.718], [-3.076, 3.554, 4.718], [-4.614, 0.889, 4.72], [-0.0, 1.776, 5.348], [-4.615, -0.888, 5.349], [-6.154, 1.778, 5.348], [-1.538, 4.442, 5.346], [-3.075, 1.779, 5.351], [-1.538, 4.444, 7.232], [-6.158, 1.775, 7.232], [-7.69, -0.892, 7.234], [-4.616, -0.891, 7.235], [-3.071, 1.783, 7.241], [-3.076, 0.002, 7.86], [-6.156, -0.0, 7.864], [-1.524, 2.674, 7.871], [-4.623, 2.658, 7.868], [-7.694, 2.662, 7.876], [-6.155, -0.007, 9.751], [-3.086, 0.017, 9.752], [-4.632, 2.649, 9.765], [-1.501, 2.688, 9.769], [-0.008, 5.318, 9.776], [-3.057, 1.808, 10.366], [-4.619, -0.888, 10.371], [-7.667, -0.909, 10.436], [-1.559, 4.472, 10.449], [-6.172, 1.749, 10.452], [-2.552, 2.266, 12.565], [-4.664, -1.246, 12.655], [-7.344, -1.302, 12.749], [-1.953, -0.393, 12.772], [-6.451, 1.394, 12.767], [-4.173, 0.867, 13.337], [-0.797, 3.025, 14.492], [-0.586, 0.034, 14.778], [-4.763, 2.576, 14.821], [-2.644, 1.05, 15.402], [-6.71, -1.249, 15.867], [-6.659, 1.37, 16.161], [-2.813, 3.819, 16.052], [-4.648, 0.005, 17.38], [-0.867, 2.675, 17.543], [-4.748, 2.67, 17.529], [-0.992, 0.03, 17.458], [-6.604, 1.372, 19.052], [-2.834, 4.019, 18.988], [-6.665, -1.286, 18.97], [-2.82, 1.348, 18.944], [-0.9, 0.025, 20.492], [-4.651, 0.045, 20.542], [-0.916, 2.699, 20.457], [-4.688, 2.698, 20.51]]}, "structure_relaxed_in_r2scan": {"lattice_angstrom": [[0.0, 5.329, 0.0], [-7.692, -2.664, 0.0], [-1.424, -1.724, 39.318]], "species": ["Pt", "Pt", "Pt", "Pt", "Pt", "Pt", "Pt", "Si", "Pt", "Pt", "Pt", "Pt", "Pt", "Si", "Si", "Si", "Si", "Si", "C", "C", "C", "C", "C", "Si", "Si", "Si", "Si", "Si", "C", "C", "C", "C", "C", "Si", "Si", "Si", "Si", "Si", "C", "C", "C", "C", "C", "Si", "Si", "Si", "Si", "Si", "C", "C", "C", "C", "C", "Si", "Si", "Si", "Si", "Si", "C", "C", "C", "C", "C", "Si", "Si", "Si", "Si", "Si", "C", "C", "C", "C", "C", "Si", "Si", "Si", "Si", "Si", "C", "C", "C", "C", "C", "Si", "Si", "Si", "Si", "Si", "C", "C", "C", "C", "C", "Si", "Si", "Si", "Si", "Si", "C", "C", "C", "C", "C", "Si", "Si", "Si", "Si", "Si", "Pt", "Pt", "Pt", "Pt", "Pt", "Si", "Pt", "Si", "Pt", "Pt", "Pt", "Pt", "Pt", "Pt", "Pt", "Pt", "Pt", "Pt", "Pt", "Pt", "Pt", "Pt", "Pt", "Pt", "Pt"], "cartesian_positions_angstrom": [[-5.211, 0.433, -17.532], [-1.376, 3.008, -17.364], [-1.35, 0.364, -17.374], [-5.075, 3.089, -17.235], [-7.129, 1.685, -16.042], [-3.31, 1.536, -15.78], [-7.109, -0.964, -15.874], [-4.573, -0.559, -15.537], [-2.308, 4.345, -15.237], [-1.525, 2.302, -13.732], [-5.995, 0.275, -13.651], [-4.38, 2.908, -13.602], [-0.01, 0.064, -13.658], [-6.114, -1.645, -12.317], [-0.161, 3.566, -12.283], [-2.774, 3.694, -12.21], [-4.328, 0.989, -12.246], [-1.867, 0.56, -12.21], [-6.151, -1.757, -10.438], [-0.016, 3.55, -10.403], [-4.598, 0.907, -10.38], [-3.051, 3.531, -10.345], [-1.558, 0.858, -10.356], [-6.153, 1.781, -9.804], [-0.016, 1.767, -9.79], [-4.602, -0.885, -9.777], [-3.066, 1.77, -9.718], [-1.534, 4.432, -9.706], [-6.156, 1.783, -7.9], [-7.694, -0.889, -7.892], [-4.614, -0.886, -7.885], [-3.074, 1.775, -7.845], [-1.532, 4.436, -7.838], [-6.156, 0.004, -7.256], [-4.619, 2.666, -7.242], [-7.685, -2.66, -7.237], [-3.077, -0.003, -7.226], [-1.534, 2.66, -7.223], [-6.155, 0.003, -5.357], [-3.079, -0.004, -5.34], [-4.619, 2.666, -5.348], [0.001, 0.002, -5.345], [-1.537, 2.66, -5.337], [0.002, 1.776, -4.716], [-4.619, -0.888, -4.718], [-6.155, 1.777, -4.718], [-1.538, 4.439, -4.716], [-3.079, 1.775, -4.716], [0.0, 1.776, -2.831], [-4.615, -0.888, -2.831], [-6.153, 1.776, -2.831], [-1.538, 4.441, -2.831], [-3.077, 1.776, -2.831], [-1.538, 0.888, -2.204], [-6.153, -1.776, -2.204], [0.0, 3.553, -2.204], [-3.077, 3.553, -2.204], [-4.615, 0.888, -2.204], [-1.538, 0.888, -0.317], [-6.153, -1.776, -0.317], [0.0, 3.553, -0.317], [-3.077, 3.553, -0.317], [-4.615, 0.888, -0.317], [-6.153, 0.0, 0.314], [-3.077, 0.0, 0.314], [-4.615, 2.664, 0.314], [0.0, 0.0, 0.314], [-1.538, 2.664, 0.314], [-6.153, 0.0, 2.206], [-3.077, 0.0, 2.206], [-4.615, 2.664, 2.206], [0.0, 0.0, 2.206], [-1.538, 2.664, 2.206], [-1.538, 0.888, 2.831], [-6.153, -1.776, 2.831], [0.0, 3.553, 2.831], [-3.077, 3.553, 2.831], [-4.615, 0.888, 2.831], [-1.538, 0.888, 4.717], [-6.154, -1.775, 4.715], [0.001, 3.553, 4.715], [-3.076, 3.551, 4.715], [-4.613, 0.889, 4.72], [-0.001, 1.778, 5.346], [-4.614, -0.89, 5.347], [-6.153, 1.778, 5.347], [-1.539, 4.44, 5.345], [-3.074, 1.778, 5.353], [-1.54, 4.442, 7.229], [-6.157, 1.777, 7.231], [-7.691, -0.887, 7.228], [-4.614, -0.894, 7.231], [-3.071, 1.782, 7.244], [-3.077, 0.0, 7.864], [-6.153, -0.003, 7.859], [-1.524, 2.673, 7.88], [-4.621, 2.657, 7.876], [-7.699, 2.668, 7.864], [-6.146, -0.01, 9.74], [-3.082, 0.006, 9.752], [-4.628, 2.643, 9.782], [-1.504, 2.685, 9.789], [-0.018, 5.336, 9.752], [-3.051, 1.788, 10.395], [-4.617, -0.894, 10.377], [-7.658, -0.9, 10.445], [-1.545, 4.469, 10.434], [-6.2, 1.752, 10.406], [-2.614, 2.053, 12.66], [-4.621, -1.259, 12.675], [-7.313, -1.191, 12.768], [-1.965, -0.536, 12.758], [-6.777, 1.496, 12.665], [-4.58, 0.954, 12.994], [-0.854, 3.05, 14.503], [-0.632, 0.101, 14.75], [-4.669, 2.441, 14.755], [-2.54, 1.168, 15.661], [-6.622, -1.274, 15.742], [-6.633, 1.371, 16.088], [-2.85, 3.909, 16.032], [-4.67, 0.011, 17.368], [-0.837, 2.648, 17.465], [-4.72, 2.673, 17.491], [-0.902, 0.003, 17.466], [-6.608, 1.331, 18.972], [-2.821, 4.007, 18.951], [-6.614, -1.322, 18.923], [-2.799, 1.336, 18.921], [-0.858, -0.009, 20.416], [-4.663, 0.012, 20.478], [-0.892, 2.672, 20.372], [-4.695, 2.656, 20.439]]}}, {"contact_face": "(311)", "contact_strains_percent": [-0.1, -4.4], "area_angstrom2": 49.2, "formula": "C48Pt39Si55", "electron_barrier_eV": 1.6, "hole_barrier_eV": 1.31, "interface_energy_J_per_m2": -0.46, "rough_electron_barrier_at_the_opposite_face_eV": 1.62, "k_mesh": [4, 4, 1], "largest_force_eV_per_angstrom": 0.039, "relaxation_settled": true, "thickest_mixed_layer_angstrom": 2.3, "contact_atoms": 39, "contact_atoms_over_3.6_angstrom_from_the_semiconductors": 13, "structure_from_the_learned_potential": {"lattice_angstrom": [[-6.153, 0.0, 0.0], [1.538, -7.993, 0.0], [2.047, -2.273, 35.079]], "species": ["Pt", "Pt", "Pt", "Pt", "Pt", "Pt", "Pt", "Si", "Pt", "Pt", "Pt", "Pt", "Pt", "Si", "Pt", "Si", "Si", "Si", "C", "C", "C", "C", "C", "C", "Si", "Si", "Si", "Si", "Si", "Si", "C", "C", "C", "C", "C", "C", "Si", "Si", "Si", "Si", "Si", "Si", "C", "C", "C", "C", "C", "C", "Si", "Si", "Si", "Si", "Si", "Si", "C", "C", "C", "C", "C", "C", "Si", "Si", "Si", "Si", "Si", "Si", "C", "C", "C", "C", "C", "C", "Si", "Si", "Si", "Si", "Si", "Si", "C", "C", "C", "C", "C", "C", "Si", "Si", "Si", "Si", "Si", "Si", "C", "C", "C", "C", "C", "C", "Si", "Si", "Si", "Si", "Si", "Si", "C", "C", "C", "C", "C", "C", "Si", "Si", "Si", "Si", "Si", "Si", "Pt", "Pt", "Pt", "Pt", "Pt", "Pt", "Si", "Si", "Pt", "Pt", "Pt", "Pt", "Pt", "Pt", "Pt", "Pt", "Pt", "Pt", "Pt", "Pt", "Pt", "Pt", "Pt", "Pt", "Pt", "Pt", "Pt", "Pt"], "cartesian_positions_angstrom": [[-1.623, -6.18, -13.887], [-3.723, -4.301, -13.922], [-5.594, -2.238, -13.891], [-1.25, -0.189, -13.791], [-1.916, -2.759, -12.736], [-3.914, -6.604, -12.527], [-3.69, -0.57, -12.583], [-4.16, -2.796, -12.08], [-1.748, -5.171, -11.41], [-0.11, -1.723, -11.163], [-0.015, -7.372, -11.127], [-5.198, -4.639, -11.13], [-2.895, -3.214, -9.993], [-4.332, -6.53, -9.866], [-4.258, -0.615, -9.884], [-0.508, -3.541, -9.739], [-1.679, -6.568, -9.644], [-1.86, -1.127, -9.605], [-4.587, -6.241, -7.955], [-0.066, -3.552, -7.899], [-1.516, -6.229, -7.84], [-3.092, -3.537, -7.862], [-1.541, -0.9, -7.792], [-4.605, -0.874, -7.811], [-4.634, -2.662, -7.316], [0.028, -5.335, -7.299], [-3.078, -5.31, -7.288], [-6.139, -0.008, -7.248], [-3.085, -0.014, -7.171], [-1.578, -2.679, -7.181], [-3.077, -5.329, -5.368], [-4.631, -2.668, -5.37], [0.013, -5.329, -5.38], [-1.542, -2.668, -5.31], [-3.072, 0.004, -5.302], [-0.002, 0.005, -5.343], [-4.61, -6.215, -4.728], [0.004, -3.556, -4.725], [-1.534, -6.208, -4.727], [-3.092, -3.553, -4.727], [-4.62, -0.895, -4.723], [-1.534, -0.886, -4.708], [-4.615, -6.217, -2.831], [0.0, -3.553, -2.831], [-1.538, -6.217, -2.831], [-3.077, -3.553, -2.831], [-4.615, -0.888, -2.831], [-1.538, -0.888, -2.831], [0.0, -7.105, -2.204], [-1.538, -4.441, -2.204], [-3.077, -7.105, -2.204], [-4.615, -4.441, -2.204], [0.0, -1.776, -2.204], [-3.077, -1.776, -2.204], [0.0, -7.105, -0.317], [-1.538, -4.441, -0.317], [-3.077, -7.105, -0.317], [-4.615, -4.441, -0.317], [0.0, -1.776, -0.317], [-3.077, -1.776, -0.317], [-3.077, -5.329, 0.314], [-4.615, -2.664, 0.314], [0.0, -5.329, 0.314], [-1.538, -2.664, 0.314], [-3.077, 0.0, 0.314], [0.0, 0.0, 0.314], [-3.077, -5.329, 2.206], [-4.615, -2.664, 2.206], [0.0, -5.329, 2.206], [-1.538, -2.664, 2.206], [-3.077, 0.0, 2.206], [0.0, 0.0, 2.206], [0.0, -7.105, 2.831], [-1.538, -4.441, 2.831], [-3.077, -7.105, 2.831], [-4.615, -4.441, 2.831], [0.0, -1.776, 2.831], [-3.077, -1.776, 2.831], [0.002, -7.106, 4.717], [-1.538, -4.441, 4.716], [-3.075, -7.104, 4.721], [-4.617, -4.441, 4.719], [-0.0, -1.776, 4.72], [-3.076, -1.775, 4.718], [-4.616, -6.218, 5.351], [-0.003, -3.554, 5.35], [-1.533, -6.216, 5.351], [-3.077, -3.552, 5.344], [-4.615, -0.887, 5.351], [-1.539, -0.888, 5.351], [-3.078, -3.549, 7.225], [-0.011, -3.553, 7.236], [-4.617, -6.22, 7.236], [-4.616, -0.885, 7.237], [-1.541, -0.887, 7.237], [-1.525, -6.212, 7.239], [-3.074, -5.33, 7.848], [-4.624, -2.67, 7.853], [-3.075, 0.005, 7.873], [-0.004, -0.003, 7.88], [-1.545, -2.658, 7.879], [0.013, -5.32, 7.892], [-3.066, -5.335, 9.715], [-4.63, -2.686, 9.731], [-1.539, -7.976, 9.767], [-0.002, -0.017, 9.779], [-1.56, -2.648, 9.778], [0.038, -5.308, 9.811], [-4.598, -0.914, 10.378], [-1.534, -6.193, 10.395], [-3.093, -3.573, 10.382], [-4.559, -6.234, 10.432], [-0.019, -3.514, 10.457], [-1.559, -0.871, 10.472], [-4.337, -1.502, 12.604], [-1.276, -5.875, 12.672], [-3.014, -3.831, 12.686], [-4.199, -6.688, 12.725], [-0.33, -3.156, 12.787], [-1.567, -0.635, 12.821], [-4.997, -4.677, 13.797], [-2.031, -7.71, 13.912], [-5.702, -0.584, 14.852], [0.109, -6.55, 14.946], [-1.793, -4.504, 15.042], [-3.781, -2.596, 15.03], [-0.06, -2.907, 16.187], [-4.257, -4.958, 16.167], [-1.963, -0.985, 16.077], [-2.337, -6.973, 16.15], [-0.518, -5.321, 17.454], [1.384, -7.349, 17.371], [-2.435, -3.317, 17.474], [-4.385, -1.348, 17.416], [-1.007, -7.728, 18.671], [-0.624, -1.695, 18.726], [-2.93, -5.741, 18.676], [-4.837, -3.702, 18.741], [-3.02, -2.078, 19.971], [-1.082, -4.109, 19.936], [-4.952, -0.121, 19.956], [0.86, -6.132, 19.917]]}, "structure_relaxed_in_r2scan": {"lattice_angstrom": [[-6.153, 0.0, 0.0], [1.538, -7.993, 0.0], [2.082, -2.166, 35.01]], "species": ["Pt", "Pt", "Pt", "Pt", "Pt", "Pt", "Pt", "Si", "Pt", "Pt", "Pt", "Pt", "Pt", "Si", "Pt", "Si", "Si", "Si", "C", "C", "C", "C", "C", "C", "Si", "Si", "Si", "Si", "Si", "Si", "C", "C", "C", "C", "C", "C", "Si", "Si", "Si", "Si", "Si", "Si", "C", "C", "C", "C", "C", "C", "Si", "Si", "Si", "Si", "Si", "Si", "C", "C", "C", "C", "C", "C", "Si", "Si", "Si", "Si", "Si", "Si", "C", "C", "C", "C", "C", "C", "Si", "Si", "Si", "Si", "Si", "Si", "C", "C", "C", "C", "C", "C", "Si", "Si", "Si", "Si", "Si", "Si", "C", "C", "C", "C", "C", "C", "Si", "Si", "Si", "Si", "Si", "Si", "C", "C", "C", "C", "C", "C", "Si", "Si", "Si", "Si", "Si", "Si", "Pt", "Pt", "Pt", "Pt", "Pt", "Pt", "Si", "Si", "Pt", "Pt", "Pt", "Pt", "Pt", "Pt", "Pt", "Pt", "Pt", "Pt", "Pt", "Pt", "Pt", "Pt", "Pt", "Pt", "Pt", "Pt", "Pt", "Pt"], "cartesian_positions_angstrom": [[-1.618, -6.174, -13.884], [-3.707, -4.265, -13.959], [-5.608, -2.201, -13.931], [-1.286, -0.177, -13.799], [-1.915, -2.725, -12.74], [-3.959, -6.572, -12.618], [-3.757, -0.556, -12.589], [-4.16, -2.815, -12.143], [-1.749, -5.173, -11.406], [-0.088, -1.772, -11.15], [0.033, -7.39, -11.124], [-5.2, -4.637, -11.136], [-2.922, -3.186, -9.986], [-4.334, -6.502, -9.846], [-4.265, -0.602, -9.885], [-0.536, -3.574, -9.733], [-1.65, -6.575, -9.646], [-1.856, -1.115, -9.598], [-4.591, -6.236, -7.952], [-0.07, -3.556, -7.907], [-1.511, -6.239, -7.842], [-3.089, -3.537, -7.86], [-1.539, -0.903, -7.791], [-4.6, -0.871, -7.809], [-4.637, -2.663, -7.31], [0.023, -5.331, -7.288], [-3.073, -5.319, -7.283], [-6.14, -0.006, -7.246], [-3.082, -0.02, -7.164], [-1.574, -2.676, -7.177], [-3.075, -5.327, -5.37], [-4.631, -2.666, -5.373], [0.014, -5.326, -5.376], [-1.542, -2.664, -5.308], [-3.07, 0.005, -5.3], [0.0, 0.009, -5.345], [-4.611, -6.215, -4.725], [0.003, -3.555, -4.721], [-1.531, -6.208, -4.723], [-3.091, -3.553, -4.725], [-4.62, -0.893, -4.72], [-1.532, -0.884, -4.704], [-4.615, -6.217, -2.831], [0.0, -3.553, -2.831], [-1.538, -6.217, -2.831], [-3.077, -3.553, -2.831], [-4.615, -0.888, -2.831], [-1.538, -0.888, -2.831], [0.0, -7.105, -2.204], [-1.538, -4.441, -2.204], [-3.077, -7.105, -2.204], [-4.615, -4.441, -2.204], [0.0, -1.776, -2.204], [-3.077, -1.776, -2.204], [0.0, -7.105, -0.317], [-1.538, -4.441, -0.317], [-3.077, -7.105, -0.317], [-4.615, -4.441, -0.317], [0.0, -1.776, -0.317], [-3.077, -1.776, -0.317], [-3.077, -5.329, 0.314], [-4.615, -2.664, 0.314], [0.0, -5.329, 0.314], [-1.538, -2.664, 0.314], [-3.077, 0.0, 0.314], [0.0, 0.0, 0.314], [-3.077, -5.329, 2.206], [-4.615, -2.664, 2.206], [0.0, -5.329, 2.206], [-1.538, -2.664, 2.206], [-3.077, 0.0, 2.206], [0.0, 0.0, 2.206], [0.0, -7.105, 2.831], [-1.538, -4.441, 2.831], [-3.077, -7.105, 2.831], [-4.615, -4.441, 2.831], [0.0, -1.776, 2.831], [-3.077, -1.776, 2.831], [-0.004, -7.115, 4.718], [-1.543, -4.451, 4.718], [-3.08, -7.113, 4.724], [-4.619, -4.451, 4.719], [-0.004, -1.787, 4.723], [-3.082, -1.784, 4.716], [-4.623, -6.227, 5.35], [-0.007, -3.567, 5.349], [-1.538, -6.226, 5.353], [-3.08, -3.56, 5.343], [-4.618, -0.897, 5.35], [-1.546, -0.898, 5.346], [-3.082, -3.566, 7.226], [-0.012, -3.578, 7.238], [-4.627, -6.235, 7.241], [-4.62, -0.906, 7.24], [-1.552, -0.904, 7.232], [-1.538, -6.231, 7.248], [-3.086, -5.343, 7.857], [-4.628, -2.692, 7.854], [-3.082, -0.013, 7.881], [-0.014, -0.023, 7.862], [-1.544, -2.679, 7.868], [-0.002, -5.346, 7.903], [-3.089, -5.348, 9.732], [-4.635, -2.713, 9.738], [-1.55, -8.009, 9.788], [-0.02, -0.048, 9.752], [-1.547, -2.684, 9.762], [0.005, -5.36, 9.845], [-4.627, -0.936, 10.366], [-1.576, -6.233, 10.43], [-3.089, -3.581, 10.373], [-4.582, -6.274, 10.415], [-0.016, -3.566, 10.448], [-1.559, -0.915, 10.44], [-4.5, -1.401, 12.627], [-1.69, -5.885, 12.736], [-2.926, -3.515, 12.706], [-4.216, -6.884, 12.641], [-0.212, -3.353, 12.81], [-1.496, -0.882, 12.807], [-4.695, -4.792, 13.592], [-1.785, -7.928, 14.1], [-5.631, -0.413, 14.932], [0.109, -6.417, 14.733], [-1.784, -4.355, 15.01], [-3.727, -2.402, 15.051], [-0.028, -2.801, 16.146], [-4.252, -4.848, 16.021], [-1.899, -0.825, 16.066], [-2.285, -6.811, 16.16], [-0.463, -5.196, 17.363], [1.424, -7.207, 17.337], [-2.408, -3.202, 17.434], [-4.348, -1.205, 17.417], [-0.953, -7.582, 18.617], [-0.589, -1.567, 18.652], [-2.9, -5.61, 18.608], [-4.815, -3.588, 18.631], [-2.987, -1.947, 19.894], [-1.042, -3.963, 19.861], [-4.927, 0.019, 19.907], [0.883, -5.989, 19.863]]}}], "notes_on_the_results": {"notes": ["in 3 of its 4 cells the two crystals have mixed, so the interface isn't abrupt: the barrier there is that of the mixed layer found, and not of the contact's own crystal and face, and the interface energy includes the heat of that reaction, as far as this thin cell and short search let it go", "the search could add or remove atoms at the chemical potentials given, as if from a reservoir, and the interface energy includes what that gained; had the two crystals been their only source, with pure elements left over, the same cells would give −0.22 J/m², or less if those elements reacted in turn"]}, "run_times": ["structure search with the learned potential PET-MAD, 6 runs (82 to 189 atoms): 506 to 1,005 s each on 16 vCPUs (AMD EPYC, Intel Xeon).", "r²SCAN relaxation in our DFT code, 4 runs (82 to 186 atoms): 184 to 402 s each on 16 vCPUs (AMD EPYC, Intel Xeon).", "r²SCAN single point in our DFT code (82 atoms): 191 s on 16 vCPUs (AMD EPYC).", "r²SCAN single point in our DFT code, 3 runs (133 to 186 atoms): 107 to 348 s each on 16 vCPUs (AMD EPYC, Intel Xeon)."]}